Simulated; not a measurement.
{"formula": "TlAg2AsSe4", "space_group": "I222", "property": "band gap", "method": {"name": "HSE06, without phonons or spin–orbit coupling, but for the values that name the coupling", "program": "dft", "known_error": "In our tests on 80 compounds of Cu or Ag, HSE06 missed the measured gap by 0.35 eV on average, and was usually too narrow."}, "notes": ["HSE06's band edges were sought on its k-mesh, at points where the ground state's bands lie at or near their edges, and where its own levels pointed to a narrower gap. So a place that symmetry doesn't fix is usually taken from those bands, and is only rough.", "The change that spin–orbit coupling makes to the gap is from HSE06 made self-consistent with it.", "Coordinates of k are in the reciprocal axes of the conventional cell.", "The remaining notes are on the crystal's structure and ground state.", "r²SCAN+rVV10 puts Cu's and Ag's filled d levels too high, so such a compound's gap is typically 0.6 to 1.1 eV too narrow, and can close."], "values": {"band_gap_eV": 0.59, "gap_type": "indirect", "valence_top_at": "zone-boundary point k = (0, 0, 1)", "conduction_bottom_at": "near k = (0.36, 0.5, 0.5)", "least_direct_gap_eV": 0.91, "least_direct_gap_at": "zone-boundary point k = (0, 0, 1)", "band_gap_with_spin_orbit_eV": 0.56, "least_direct_gap_with_spin_orbit_eV": 0.92}, "structure": {"cell": {"a": 7.057, "b": 7.158, "c": 8.173}, "sites": [["Tl", "2a", 0, 0, 0], ["Ag", "4j", 0, 0.5, 0.1878], ["As", "2c", 0, 0, 0.5], ["Se", "8k", 0.1938, 0.1967, 0.3438]], "relaxed_in": "r²SCAN+rVV10", "starting_structure": "a calculated one from the Alexandria database"}, "ground_state": {"method": "r²SCAN+rVV10", "program": "dft", "energy_above_hull_meV_per_atom": 23, "band_gap_eV": 0.0, "band_gap_with_spin_orbit_eV": 0.0, "magnetic_order": "none"}, "notes_on_the_results": {"notes": ["The structure was relaxed as a metal's, since r²SCAN+rVV10 leaves it no gap."]}, "run_times": {"this_property": ["HSE06 single point with band energies, 4 runs (8 atoms): from 24 s (96 k-points, bands at 5 k-points) to 55 s (96 k-points, bands at 4 k-points) on 16 vCPUs, summing to 2.6 min.", "HSE06 single point, 2 runs (8 atoms): 21 s (45 k-points) and 41 s (96 k-points) on 16 vCPUs (Intel Xeon).", "HSE06+SOC single point with band energies, 2 runs (8 atoms, 45 k-points): 3.1 min (bands at 2 k-points) and 3.1 min (bands at 4 k-points) on 32 vCPUs (Intel Xeon).", "Together these used 4.2 vCPU-hours."]}}